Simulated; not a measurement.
{"formula": "ScCo4Sb2", "space_group": "P4_2/mnm", "property": "Bader charges", "method": {"name": "r²SCAN, with Bader's analysis of the density", "program": "our DFT code", "known_error": "In our tests on over 100 crystals, our DFT code's and VASP's mean charges of an element differed by 0.01 e in the median, and by about 0.3 e at most, in perchlorates, where our DFT code's match a calculation with all the electrons."}, "notes": ["A Bader charge is not an oxidation state: in a salt it's usually smaller, and in an alloy it also counts how the atoms share the space.", "Our own script averages the atoms' charges, and gives any maximum of the density on a bond between two like atoms of a non-metal or metalloid to those atoms.", "Electrons between the atoms, as in an electride, count as an atom's unless the density has a maximum there.", "The values leave out spin–orbit coupling.", "The remaining notes are on the crystal's structure and ground state.", "r²SCAN puts the magnetic metals Cr, Fe and Co too low in energy beside many of their compounds, so one that has been made can seem unstable, most of all where that element is among its competing phases.", "r²SCAN can give a metal moments that are too large, or that the real one lacks, and can choose the wrong order."], "values": {"mean_charges_e": {"Sc": 1.55, "Co": -0.05, "Sb": -0.67}, "mean_basin_volumes_Å3": {"Sc": 11.7, "Co": 12.7, "Sb": 23.5}}, "structure": {"cell": {"a": 7.309, "c": 4.104}, "sites": [["Sc", "2a", 0, 0, 0], ["Co", "8i", 0.1299, 0.5984, 0], ["Sb", "4f", 0.2885, 0.2885, 0]], "relaxed_in": "r²SCAN", "starting_structure": "a guess, made by putting other elements into a structure that a learned potential had relaxed, and scaling its cell"}, "ground_state": {"method": "r²SCAN", "program": "our DFT code", "energy_above_hull_meV_per_atom": 209, "magnetic_order": "ferromagnetic"}, "run_times": {"this_property": ["Our DFT code, r²SCAN single point with Bader charges (14 atoms, 384 k-points, spin-polarised): 55 s on 16 vCPUs (Intel Xeon)."]}}